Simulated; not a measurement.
{"series": "Co between the atoms in 3C-SiC, at each charge, as a scatterer of heat", "what_changes": "the charge", "about": "These values are gathered from the members' own records, and the series may have further members that aren't given here. A pair of members is compared in the methods that have both. The methods disagree on it if two put it in opposite orders, each by more than any stated margin, and it's otherwise too close to tell if one is within that margin. Signs are counted likewise. A percentage is null where the mean size is within the margin. Agreement between methods doesn't show that they're right.", "quantities": [{"quantity": "the thermal resistivity that 1e20 defects per cm³ add at 300 K, in m K/kW", "methods_and_checks": ["Each value is from VASP's force constants in that method, our T-matrix for one defect, and phono3py's Boltzmann equation, with our own sum over the three lowest branches. HSE06 and PBEsol take part of their force constants from r²SCAN, so the three aren't independent. Scattering by free carriers is left out, and for dopants that give them the measured added resistivity is typically four times r²SCAN's. For other impurities r²SCAN's is typically off by a factor of 1.6, either way. Both missed our pass mark of 1.5. Defects nearly always lower the conductivity, so the tally of signs says little here."], "members": [{"member": "a charge of +1", "note": "It's rough in PBEsol, for a reason that its own record gives.", "r²SCAN": 3.4, "HSE06": 3.21, "PBEsol": 3.55}, {"member": "a charge of −1", "r²SCAN": 2.72, "HSE06": 2.64, "PBEsol": 3.01}], "agreement": {"all methods": {"on_each_member's_sign": {"agree": 2, "disagree": 0}, "on_each_pair's_order": {"agree": 1, "disagree": 0}}, "HSE06 against r²SCAN": {"on_each_member's_sign": {"agree": 2, "disagree": 0}, "on_each_pair's_order": {"agree": 1, "disagree": 0}, "mean_difference": -0.135, "mean_absolute_difference_as_percent_of_the_mean_size": 4.4, "mean_absolute_difference_in_changes_between_members_as_percent_of_their_mean_size": 16.2}, "PBEsol against r²SCAN": {"on_each_member's_sign": {"agree": 2, "disagree": 0}, "on_each_pair's_order": {"agree": 1, "disagree": 0}, "mean_difference": 0.22, "mean_absolute_difference_as_percent_of_the_mean_size": 7.2, "mean_absolute_difference_in_changes_between_members_as_percent_of_their_mean_size": 20.6}}}, {"quantity": "the fall in the conductivity, as a mean over directions, at 300 K with 1e20 defects per cm³, in per cent", "methods_and_checks": ["Each value is from VASP's force constants in that method, our T-matrix for one defect, and phono3py's Boltzmann equation, with our own sum over the three lowest branches. HSE06 and PBEsol take part of their force constants from r²SCAN, so the three aren't independent. Scattering by free carriers is left out, and for dopants that give them the measured added resistivity is typically four times r²SCAN's. For other impurities r²SCAN's is typically off by a factor of 1.6, either way. Both missed our pass mark of 1.5. Defects nearly always lower the conductivity, so the tally of signs says little here."], "members": [{"member": "a charge of +1", "note": "It's rough in PBEsol, for a reason that its own record gives.", "r²SCAN": 61.9, "HSE06": 62.4, "PBEsol": 62.2}, {"member": "a charge of −1", "r²SCAN": 56.5, "HSE06": 57.7, "PBEsol": 58.2}], "agreement": {"margin": 1.0, "all methods": {"on_each_member's_sign": {"agree": 2, "disagree": 0}, "on_each_pair's_order": {"agree": 1, "disagree": 0}}, "HSE06 against r²SCAN": {"on_each_member's_sign": {"agree": 2, "disagree": 0}, "on_each_pair's_order": {"agree": 1, "disagree": 0}, "mean_difference": 0.85, "mean_absolute_difference_as_percent_of_the_mean_size": 1.4, "mean_absolute_difference_in_changes_between_members_as_percent_of_their_mean_size": 13.0}, "PBEsol against r²SCAN": {"on_each_member's_sign": {"agree": 2, "disagree": 0}, "on_each_pair's_order": {"agree": 1, "disagree": 0}, "mean_difference": 1.0, "mean_absolute_difference_as_percent_of_the_mean_size": 1.7, "mean_absolute_difference_in_changes_between_members_as_percent_of_their_mean_size": 25.9}}}]}